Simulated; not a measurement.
{"formula": "SrTi2Nb2O6", "space_group": "P4/mmm", "property": "magnetic ground state among collinear orders", "method": {"name": "r²SCAN+U (U = 1.4 eV on Ti)", "program": "dft", "known_error": "On oxides and halides with a U in our tests, it told rightly whether a magnet has a net moment or is an antiferromagnet in 158 of 184, missed measured ordered moments by 0.3 μB on average, and gave an order to 10 of 11 that really have none. Its competing phases and elements may have used any of our builds. Put on one zero, their energies agreed within 0.13 meV per atom in nine of ten, but about one magnetic run in fifty ended in another state."}, "caution": "Some of these results are doubtful; see the notes after them.", "structure": {"cell": {"a": 4.08, "c": 8.084}, "sites": [["Sr", "1a", 0, 0, 0], ["Ti", "2h", 0.5, 0.5, 0.2365], ["Nb", "2e", 0, 0.5, 0.5], ["O", "1b", 0, 0, 0.5], ["O", "1c", 0.5, 0.5, 0], ["O", "4i", 0, 0.5, 0.2378]], "relaxed_in": "r²SCAN+U (U = 1.4 eV on Ti)", "starting_structure": "a calculated one, made by putting other elements into a structure from the Materials Project or the Crystallography Open Database and relaxing it with the learned potential PET-OMat"}, "values": {"magnetic_order": "none", "kind_of_order_is_decided_in_this_method": true, "net_moment_μB_per_formula_unit": 0.0}, "ground_state": {"method": "r²SCAN+U", "program": "dft", "energy_above_hull_meV_per_atom": 51}, "notes_on_the_results": {"notes": ["No lower state came from starting with parallel or opposed spins.", "The crystal comes out as a metal with its U, which suits insulators: a U favours moments, and an order of charges or orbitals that would open a gap can be missed."]}}